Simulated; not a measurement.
{"formula": "SrAlSnH", "space_group": "P3m1", "property": "effective masses", "method": {"name": "r²SCAN without spin–orbit coupling or phonons, as the bare bands' conductivity masses, averaged over each edge's carriers at 300 K", "program": "Our DFT code and BoltzTraP2 26.3.1", "known_error": "In our tests against HSE06 with spin–orbit coupling, r²SCAN's mean masses were 8% off for the electrons of 12 semiconductors and 13% off for the holes of nine, which were mostly too light."}, "notes": ["A carrier's mass is the harmonic mean over directions.", "The distance to the next band is the least at one k-point, among the states within 0.1 eV of the edge.", "Spin–orbit coupling on its heavy atoms can change the masses markedly.", "Spin–orbit coupling splits a degenerate valence top, and can make the holes' density-of-states mass lighter.", "The remaining notes are on the crystal's structure and ground state.", "With spin–orbit coupling a gap in r²SCAN is usually too narrow, so it needn't be nearer the real one than the gap without."], "structure": {"cell": {"a": 4.495, "c": 5.127}, "sites": [["Sr", "1a", 0, 0, 0], ["Al", "1b", "1/3", "2/3", 0.4265], ["Sn", "1c", "2/3", "1/3", 0.5538], ["H", "1b", "1/3", "2/3", 0.0913]], "relaxed_in": "r²SCAN", "starting_structure": "a calculated one, made by putting other elements into a structure from the Materials Project or the Crystallography Open Database and relaxing it with the learned potential PET-OMat"}, "values": {"electron_mass_mₑ": 0.29, "electron_masses_by_direction_mₑ": {"in the ab plane": 0.21, "along c": 1.4}, "electron_density_of_states_mass_mₑ": 1.3, "effective_density_of_conduction_states_at_300_K_per_cm3": 3.8e+19, "conduction_bottom_at": "M", "distance_to_the_next_conduction_band_eV": 1.0, "hole_mass_mₑ": 0.27, "hole_masses_by_direction_mₑ": {"in the ab plane": 0.19, "along c": 1.1}, "hole_density_of_states_mass_mₑ": 0.5, "effective_density_of_valence_states_at_300_K_per_cm3": 9e+18, "valence_top_at": "A", "distance_to_the_next_valence_band_eV": 0.0}, "ground_state": {"method": "r²SCAN", "program": "our DFT code", "energy_above_hull_meV_per_atom": 0, "magnetic_order": "none"}, "repeats": [{"of": "a calculation of effective masses", "report": ["Carrier masses, on the structure that our DFT code relaxed, by BoltzTraP2 on VASP's bands in r²SCAN without spin–orbit coupling, whose gap is 0.86 eV. They are averaged over the carriers in all of a band edge's valleys at 300 K, with one relaxation time.", "Electrons, whose edge lies at M: 0.21 mₑ in the ab plane and 1.44 along c, with a harmonic mean of 0.29. Their density-of-states mass, with all bands and valleys, is 1.32 mₑ. At the edge's own wavevector, the next band lies 1.49 eV higher. Among the states within 0.1 eV of the edge, that vertical distance falls to about 1.01 eV.", "Holes, whose edge lies at A: 0.19 mₑ in the ab plane and 1.07 along c, with a harmonic mean of 0.27. Their density-of-states mass, with all bands and valleys, is 0.50 mₑ. Two bands meet at the edge, to within 5 meV.", "Each run chooses its own uniform k-mesh, which here has 648 points, so part of any difference from another run may be the mesh's."], "run_times": {"this_calculation": ["BoltzTraP2, band interpolation and Boltzmann transport (4 atoms, 4 bands, 530 irreducible k-points): 8 s on 4 vCPUs (AMD EPYC)."]}}], "notes_on_the_results": {"notes": ["Two bands meet at the valence top, to within 5 meV.", "The remaining notes are on the crystal's structure and ground state.", "At its size, the gap in r²SCAN is typically 20 to 40% too narrow, by our tests, and can be under half the real one."]}, "run_times": {"this_property": ["Our DFT code, r²SCAN single point with band energies, 5 runs (4 atoms, 288 k-points): from 5 s (bands at 249 k-points) to 13 s (bands at 240 k-points) on 4 vCPUs (AMD EPYC), summing to 40 s.", "BoltzTraP2, band interpolation and Boltzmann transport (4 atoms, 4 bands, 530 irreducible k-points): 10 s on 4 vCPUs (AMD EPYC).", "Together these used 3.3 vCPU-minutes."]}}